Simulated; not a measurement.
{"fragment": "Cl", "formula": "Cl", "covered_by": "Si*, 18 in the cell, or 14.5 a nm²", "face": "tetragonal WSi₂(112)", "about": "Part of a network of reactions for the thermal atomic layer deposition of WSi2 on itself. The slab was cut from the crystal at rev-vdW-DF2's lattice (a = 3.226, c = 7.858 Å), and is 8.4 Å thick, with its lowest 57% of atoms held and Si outermost. In rev-vdW-DF2 it had the lowest surface energy of 19 endings of 9 low-index faces that aren't polar, each in its smallest cell, at chemical potentials midway between those of the film's equilibria with its two neighbouring solids. In rev-vdW-DF2's tests of this slab with Cl, CO and an adatom, a finer k-mesh than the energies' moved an energy of adsorption by up to 0.005 eV (0.3%), a wider cell (where the site was the same) by 0.04 eV (2.4%), and more held layers by 0.09 eV (5.5%), where the percentages are of those energies' mean size. Its outer atoms shift off their symmetric places, in patterns that lie within 0.02 eV a cell of one another. The film is taken to be this form of the crystal, though it may grow in another, or be amorphous.", "method": "Plane-wave PAW DFT in our DFT code. rev-vdW-DF2 made the structures and vibrations, from starts that learned potentials proposed, and r²SCAN+rVV10, optB88-vdW and RPBE are single points on those structures. optB88-vdW is close kin to rev-vdW-DF2, so their agreement shows little. RPBE has no dispersion, so it binds large fragments too weakly, to the slab and to each other. A star marks what is adsorbed. Energies are electronic, with no zero-point energy unless they say so. PET-MAD ran with D3 dispersion. The slab is W24Si60, with its lowest 48 atoms held, in a cell of 1.24 nm² by 27.5 Å, with a dipole correction. Its k-mesh is 2×2 shifted for structures and 3×3 for energies, which are extrapolated from a Gaussian smearing of 0.2 eV. Each energy had a search for lower electronic states. rev-vdW-DF2's also tested for a magnet, and the other methods have spin only where it found one. In a bond or a structure the slab's atoms are marked (s) and the layer's (l), and z is from the slab's highest atom under the layer alone. Atoms count as bonded within 1.22 times the sum of their covalent radii plus 0.1 Å, and hollows of different stacking aren't told apart. Wavenumbers are with the slab held still, so by the reduced mass the stretch of a bond to one of its atoms is too low, by up to about half where that atom is much the lighter. The layer is held still too, so the stretch of a heavy atom's bond to one of its light atoms can be several times too low. The layer serves as the surface. Its atoms stay near their places in the lowest arrangement found in which all touch the slab, and none of the slab's moves by over about 1.8 Å. Each energy is taken against that layer alone. Whatever the equation names is added to the whole layer. Whether such a layer would form, or last at a process's temperature, isn't tested here.", "the_layer_alone_in_rev-vdW-DF2": {"copies_by_their_bonds": {"Si to 1 Si": 7, "Si to 2 Si and 1 W": 6, "Si to 2 Si": 2, "Si to 1 Si and 1 W": 1, "Si to 3 Si and 1 W": 1, "Si to 3 Si": 1}, "contacts_of_bonding_length_between_copies": {"Si–Si": 27}, "it_rebuilds_the_face": "It moves atoms of the slab by up to about 1.4 Å."}, "known_errors": ["Against 9 binding energies of H, O and small molecules on Ru, Rh and Ir, derived from measurements, the mean absolute error was 0.33 eV (29% of the mean size) in rev-vdW-DF2, 0.49 (43%) in r²SCAN+rVV10, 0.33 (29%) in optB88-vdW and 0.29 (25%) in RPBE. In rev-vdW-DF2, all of them were too strong. RPBE's error is mostly that of NH₃ and two alkanes, which it binds too weakly or not at all. In rev-vdW-DF2, 7 differences between them of over 0.2 eV (0.61 on average) were 25% off, and 100% had the right sign. So rev-vdW-DF2 missed our pass mark (0.2 eV and 25%, with differences under 50% off and 85% right in sign). Trends between faces are barely tested. No measured case had a halogen, a precursor or a large ligand, or was on Mo or a compound.", "That check is of clean faces. Among spectators only two values were checked, water's binding among O on Ru and CO's barrier to burning among O on Rh (with 0.44 of a layer, against the measured 0.5), and the mean absolute error was 0.18 eV (20% of the mean size) in rev-vdW-DF2, 0.33 (37%) in r²SCAN+rVV10, 0.18 (21%) in optB88-vdW and 0.27 (30%) in RPBE. These are too few for a pass.", "A lower arrangement may exist. A fragment that is no step's reactant has seldom had such a start.", "Of 161 random states and tops on covered faces, a search twice as long from another seed found one lower by over 0.1 eV for 29 (18%), by 1.12 eV at most, and only a higher one for 25. It found one for 1 of the 2 that had none.", "In 14 random cases with no spin in the narrower cells, VASP's r²SCAN+rVV10 gave the saddles' heights over their two ends within 0.008 eV of this program's on average (1.0% of their mean size), and 0.04 eV at worst."], "search": "The learned potential PET-MAD relaxed 32 starts. Another learned potential relaxed the lowest again, with more starts. DFT relaxed 3 of the proposed structures.", "reaction": "Cl(g) → Cl*", "its_energy_eV": {"covered": {"rev-vdW-DF2": -3.84, "r²SCAN+rVV10": -3.91, "optB88-vdW": -3.98, "RPBE": -3.5, "range": "0.48 eV, 13% of their mean size (0.14 eV without RPBE)", "signs": "agree"}, "clean": {"rev-vdW-DF2": -3.82, "r²SCAN+rVV10": -3.93, "optB88-vdW": -3.8, "RPBE": -3.49}}, "rise_from_the_clean_face_eV": {"rev-vdW-DF2": -0.02, "r²SCAN+rVV10": 0.02, "optB88-vdW": -0.18, "RPBE": -0.01, "range": "0.20 eV, of values near zero (0.20 eV without RPBE)", "signs": "too near zero to tell"}, "in_rev-vdW-DF2": {"bonded": "Cl to 1 Si", "bonded_on_the_clean_face": "Cl to 1 Si", "bonds_to_the_slab_Å": {"Cl1–Si(l)": [2.1]}, "bader_charge_e": -0.74, "work_function_eV": {"the_layer_alone": 4.77, "with_it": 4.96}, "structure_Å": "Cl1 0.00 0.00 4.45; Si(l) -0.41 0.98 2.63"}, "notes_on_the_results": {"doubts": ["Cl* moves an atom of the slab or the layer by 1.48 Å, so it doesn't simply lie on the face as that was cut."]}, "run_times": ["a search for a fragment's layers with the learned potential PET-MAD (113 atoms): 3,032 s on 16 vCPUs (AMD EPYC).", "anneals by molecular dynamics, and relaxations with a learned potential, and not DFT (102 atoms): 103 s on one shared H100.", "relaxations with a learned potential, and not DFT, 2 runs (102 to 103 atoms): 2 to 6 s each on one shared H100.", "rev-vdW-DF2 relaxation of a slab in our DFT code, 8 runs (102 to 103 atoms): 54 to 144 s each on 16 vCPUs (AMD EPYC, Intel Xeon).", "rev-vdW-DF2 single point on a slab in our DFT code, with a search for lower electronic states, 4 runs (102 to 103 atoms): 28 to 408 s each on 16 vCPUs (AMD EPYC).", "a search for a fragment's poses with the learned potential PET-MAD (103 atoms): 151 s on 16 vCPUs (AMD EPYC).", "r²SCAN+rVV10 single point on a slab in our DFT code, with a search for lower electronic states, 2 runs (102 to 103 atoms): 154 to 247 s each on 16 vCPUs (AMD EPYC).", "optB88-vdW single point on a slab in our DFT code, with a search for lower electronic states, 2 runs (102 to 103 atoms): 39 to 45 s each on 16 vCPUs (AMD EPYC).", "RPBE single point on a slab in our DFT code, with a search for lower electronic states, 2 runs (102 to 103 atoms): 46 to 51 s each on 16 vCPUs (AMD EPYC).", "rev-vdW-DF2 force constants of an adsorbate by finite differences in our DFT code (103 atoms): 131 s on 16 vCPUs (AMD EPYC)."]}